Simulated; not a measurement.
{"material": "rutile TiO₂ with 1 La for Ti and 1 P for Ti in 8 formula units, in the lowest arrangement found, stress-free", "wanted": "its energy against competing phases", "series": ["rutile TiO₂ with 1 M for Ti and 1 P for Ti in 8 formula units, in the lowest arrangement found, stress-free: M changes", "rutile TiO₂ with 1 La for Ti in 8 formula units, made neutral, in the lowest arrangement found, stress-free: what makes it neutral changes", "rutile TiO₂ with 1 La for Ti and 1 M for Ti in 8 formula units, in the lowest arrangement found, stress-free: M changes", "rutile TiO₂ with n times 1 La for Ti and 1 P for Ti, in the lowest arrangement found, stress-free: the share changes"], "method": "Plane-wave PAW DFT in VASP 6.6.1 (a patched build, r10 and r13), at 0 K and without spin, in a neutral periodic cell, Ti₆LaPO₁₆. It has a cutoff of 600 eV, mostly the GW potentials, a correction for Pulay stress, and 16 k-points, moved a quarter of a step off Γ. The learned potential PET-MAD relaxed all 4 distinct arrangements of the added and missing atoms. It then searched for distortions from 37 shaken starts, and PBEsol relaxed its lowest minimum. As the cell repeats, its added La and P atoms form endless rows of sites under 4.7 Å apart. Each functional relaxed the atoms and the lattice itself, and went on downhill wherever a vibration at Γ was unstable, alone or with a strain, whose stiffness was taken from the learned potential. So only distortions with this cell's period were tried. Each other phase has its own search and relaxations, in a cell and on a k-mesh of its own. The α-PbO₂-type cell had no test of its vibrations in DFT. For the α-PbO₂-type cell, each functional relaxed PBEsol's lowest form and at least one other, which PBEsol put within 20 meV per formula unit of its lowest, or within 5 meV for each 1% less volume, and which was over 2% denser or the first search's lowest. Each kept its own lowest that was still that phase. In r²SCAN+rVV10 and the LDA the kept form came from a start that PBEsol had put higher. The other functionals then relaxed each such form too, and took it if it was lower and still that phase. Since the functionals then had different forms of the anatase cell, PBEsol relaxed another functional's form too. That gave no minimum of this phase over 0.5 meV per formula unit below the one that each functional already had, which may be such a form itself. HSE06's energies are for the r²SCAN+rVV10 structures, as PBEsol's on a fine k-mesh plus the hybrid's change from it on a coarse one. For the α-PbO₂-type cell it has the lower of two: on the form that r²SCAN+rVV10 kept, and on that functional's relaxation of the one that PBEsol had chosen.", "definitions": "A formula unit is that of the undoped host, TiO₂, with its share of any added or missing atoms. Energies have no zero-point or thermal part, and no surfaces. A cell's framework is the bonds of the cations on Ti's sites, up to 1.3 times each one's mean length. The cell counts as its phase while it keeps most of the ideal framework's bonds, gains few others, and keeps roughly its shape, so it may be tilted, distorted, or rebuilt around a dopant. Coordinations are Hoppe's effective ones.", "known_errors": ["Against measurements, where the first method is judged by marks that were set beforehand.", "The enthalpy from undoped rutile to anatase, brookite and α-PbO₂-type TiO₂, in r²SCAN+rVV10, PBEsol, the LDA and HSE06: 3 changes are off by 169%, 287%, 240% and 305% of their mean size (mark 50%); the sign is right in 0, 0, 0 and 0 of 3 (mark 100%). That misses.", "Every method here puts undoped anatase, brookite and α-PbO₂-type TiO₂ below rutile, though all three are measured to lie above it.", "In four cases, finer k-meshes moved these energies by up to 1.5 meV per formula unit (6% of that difference), and HSE06's by up to 4 meV (1% of that one).", "A doped cell is one arrangement, and not an average over them. So the arrangement, and the cell's shape, can decide the sign of a change, and of a trend with the share.", "The learned potential slightly favours polar forms. Of the first 135 cells that were searched again from another seed, two ended lower, by 1 and 4 meV per formula unit. "], "doubts": ["Some of these results are doubtful; see the notes after them."], "the anatase phase's energy over the rutile one's, in meV per formula unit": {"r²SCAN+rVV10": -22.7, "PBEsol": -48.1, "LDA": -27.9, "HSE06": -71.9, "methods_agree_on_the_sign": "yes"}, "the α-PbO₂-type phase's energy over the rutile one's, in meV per formula unit": {"r²SCAN+rVV10": -47.8, "PBEsol": -22.0, "LDA": -57.3, "HSE06": -41.9, "methods_agree_on_the_sign": "yes"}, "changes": {"from": "rutile TiO₂, stress-free", "the anatase phase's energy over the rutile one's, in meV per formula unit": {"r²SCAN+rVV10": -18.4, "PBEsol": 14.7, "LDA": 6.7, "HSE06": 19.4, "methods_agree_on_the_sign": "no"}, "the α-PbO₂-type phase's energy over the rutile one's, in meV per formula unit": {"r²SCAN+rVV10": -21.2, "PBEsol": 0.4, "LDA": -28.8, "HSE06": -35.7, "methods_agree_on_the_sign": "too close to tell"}}, "each_phase_in_r²SCAN+rVV10": {"rutile": {"space_group": "P1", "a_b_c_A": [4.671, 5.42, 2.89], "volume_per_formula_unit_A3": 35.9, "mean_bond_A_and_coordination": {"La": [2.494, 6.8], "Ti": [1.902, 4.9], "P": [1.541, 4.0]}, "framework's_bonds": {"ideal": 48, "lost": 6, "new": 3}, "largest_shift_from_an_ideal_site_A": 1.28, "HSE06_gap_eV": 4.44}, "anatase": {"space_group": "P1", "a_b_c_A": [3.824, 3.873, 10.255], "volume_per_formula_unit_A3": 37.75, "mean_bond_A_and_coordination": {"Ti": [1.905, 5.0], "La": [2.429, 6.0], "P": [1.537, 4.0]}, "framework's_bonds": {"ideal": 48, "lost": 5, "new": 2}, "largest_shift_from_an_ideal_site_A": 1.65, "HSE06_gap_eV": 3.87}, "α-PbO₂-type": {"space_group": "P1", "a_b_c_A": [4.743, 5.631, 5.042], "volume_per_formula_unit_A3": 33.57, "mean_bond_A_and_coordination": {"Ti": [1.902, 4.7], "P": [1.546, 3.9], "La": [2.42, 6.4]}, "framework's_bonds": {"ideal": 48, "lost": 5, "new": 2}, "largest_shift_from_an_ideal_site_A": 0.8, "HSE06_gap_eV": 4.43}}, "notes_on_the_results": {"doubts": ["The rutile cell is partly rebuilt, since its framework has 3 bonds that the ideal phase lacks.", "The anatase cell ends in another form in PBEsol than in the LDA, so their values are for different structures, in which some distances differ by about 0.5 Å or more, even at one volume.", "From some starts the learned potential relaxed the anatase cell into another structure, which it put about 94 meV per formula unit lower, so that cell is probably only metastable.", "The anatase cell is partly rebuilt, since in r²SCAN+rVV10, PBEsol and the LDA its framework has 2 bonds that the ideal phase lacks.", "The α-PbO₂-type cell ends in a different form in each functional, so their values are for different structures, in which some distances differ by about 1.2 Å or more, even at one volume.", "From one start the LDA relaxed the α-PbO₂-type cell into another structure, 49 meV per formula unit lower.", "From some starts the learned potential relaxed the α-PbO₂-type cell into another structure, which it put about 17 meV per formula unit lower, so that cell is probably only metastable.", "The α-PbO₂-type cell is partly rebuilt, since in r²SCAN+rVV10 and the LDA its framework has 2 bonds that the ideal phase lacks.", "The α-PbO₂-type cell is partly rebuilt, since in PBEsol its framework has 3 bonds that the ideal phase lacks.", "HSE06's energy for the α-PbO₂-type cell isn't for the form that r²SCAN+rVV10 kept, but for another of that functional's relaxed forms, which HSE06 puts 48 meV per formula unit lower."]}, "run_times": ["a search with the learned potential PET-MAD, 3 runs (24 atoms): 121 to 167 s each on 16 vCPUs (AMD EPYC, Intel Xeon).", "PBEsol relaxation in VASP, 14 runs (24 atoms): 95 to 690 s each on 16 vCPUs (AMD EPYC, Intel Xeon).", "PBEsol forces on displaced atoms in VASP, 18 runs (24 atoms): 759 to 1,374 s each on 16 vCPUs (AMD EPYC, Intel Xeon).", "r²SCAN+rVV10 relaxation in VASP, 8 runs (24 atoms): 337 to 1,425 s each on 16 vCPUs (AMD EPYC, Intel Xeon).", "PBEsol permittivity and Born charges by perturbation theory in VASP, 3 runs (24 atoms): 829 to 2,057 s each on 16 vCPUs (AMD EPYC).", "r²SCAN+rVV10 forces on displaced atoms in VASP, 12 runs (24 atoms): 919 to 1,453 s each on 16 vCPUs (AMD EPYC, Intel Xeon).", "LDA relaxation in VASP, 7 runs (24 atoms): 94 to 1,081 s each on 16 vCPUs (AMD EPYC, Intel Xeon).", "LDA forces on displaced atoms in VASP, 10 runs (24 atoms): 85 to 888 s each on 16 vCPUs (AMD EPYC, Intel Xeon).", "r²SCAN+rVV10 relaxation under constant forces in VASP, 2 runs (24 atoms): 1,485 to 1,527 s each on 16 vCPUs (AMD EPYC, Intel Xeon).", "r²SCAN+rVV10 levels on a fine mesh in VASP (24 atoms): 656 s on 16 vCPUs (AMD EPYC).", "PBEsol relaxation under constant forces in VASP, 2 runs (24 atoms): 241 to 376 s each on 16 vCPUs (AMD EPYC, Intel Xeon).", "PBEsol levels on a fine mesh in VASP, 5 runs (24 atoms): 232 to 513 s each on 16 vCPUs (AMD EPYC, Intel Xeon).", "LDA permittivity and Born charges by perturbation theory in VASP (24 atoms): 1,240 s on 16 vCPUs (AMD EPYC).", "LDA relaxation under constant forces in VASP, 2 runs (24 atoms): 255 to 315 s each on 16 vCPUs (AMD EPYC).", "LDA levels on a fine mesh in VASP (24 atoms): 282 s on 16 vCPUs (AMD EPYC).", "HSE06 single point in VASP, 4 runs (24 atoms): 563 to 909 s each on 32 vCPUs (AMD EPYC, Intel Xeon).", "dielectric-dependent hybrid single point in VASP (24 atoms): 613 s on 32 vCPUs (AMD EPYC).", "a relaxation with the learned potential PET-MAD, 2 runs (24 atoms): 56 to 59 s each on 8 vCPUs (AMD EPYC).", "a search with the learned potential PET-MAD (24 atoms): 231 s on 32 vCPUs (AMD EPYC)."]}